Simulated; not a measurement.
{"formula": "Rb2Cd2(SO4)3", "space_group": "P2_13", "property": "band gap", "method": {"name": "HSE06, without phonons or spin–orbit coupling, but for the values that name the coupling", "program": "dft", "known_error": "In our tests on crystals other than halides to which it gave 4 to 6 eV, HSE06 missed 14 measured band gaps by 0.4 eV on average, nearly always too narrow, and 28 edges of absorption by as much, either way."}, "notes": ["HSE06's band edges were sought on its k-mesh, at points where the ground state's bands lie at or near their edges, and where its own levels pointed to a narrower gap. So a place that symmetry doesn't fix is usually taken from those bands, and is only rough.", "Coordinates of k are in the reciprocal axes of the conventional cell."], "values": {"band_gap_eV": 5.99, "gap_type": "indirect", "valence_top_at": "near k = (0.4, 0, 0)", "conduction_bottom_at": "Γ", "least_direct_gap_eV": 6.03, "least_direct_gap_at": "Γ", "band_gap_with_spin_orbit_eV": 5.99}, "structure": {"cell": {"a": 10.402}, "sites": [["Rb", "4a", 0.0653, 0.0653, 0.0653], ["Rb", "4a", 0.3047, 0.3047, 0.3047], ["Cd", "4a", 0.5836, 0.5836, 0.5836], ["Cd", "4a", 0.8356, 0.8356, 0.8356], ["S", "12b", 0.0242, 0.7364, 0.1267], ["O", "12b", 0.0075, 0.599, 0.156], ["O", "12b", -0.0037, 0.8115, 0.2449], ["O", "12b", 0.0259, 0.9344, 0.78], ["O", "12b", 0.0827, 0.1579, 0.7614]], "relaxed_in": "r²SCAN", "starting_structure": "a measured one from the Crystallography Open Database"}, "ground_state": {"method": "r²SCAN", "program": "dft", "energy_above_hull_meV_per_atom": 0, "band_gap_eV": 4.76, "magnetic_order": "none"}, "notes_on_the_results": {"notes": ["At their nearest, the two edges' k-points lie 0.24 Å⁻¹ apart.", "Spin–orbit coupling doesn't change the gap in r²SCAN on this structure, and so is taken not to change HSE06's."]}, "run_times": {"this_property": ["HSE06 single point with band energies (76 atoms, 4 k-points, bands at 3 k-points): 32 s on 32 vCPUs (AMD EPYC).", "r²SCAN+SOC single point with band energies (76 atoms, 3×3×3 k-mesh, with a search for the band edges over many further k-points): 22 min on 16 vCPUs (Intel Xeon).", "Together these used 6.1 vCPU-hours.", "Of these, the runs added for a study of the band edges with spin–orbit coupling (methods run: r²SCAN+SOC) used 5.8 vCPU-hours.", "A calculation may also rest on runs that weren't added for it."]}}